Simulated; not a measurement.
{"formula": "Ba2LuBiO6", "space_group": "R-3", "property": "Bader charges", "method": {"name": "r²SCAN, with Bader's analysis of the density", "program": "our DFT code", "known_error": "In our tests on over 100 crystals, our DFT code's and VASP's mean charges of an element differed by 0.01 e in the median, and by about 0.3 e at most, in perchlorates, where our DFT code's match a calculation with all the electrons."}, "notes": ["A Bader charge is not an oxidation state: in a salt it's usually smaller, and in an alloy it also counts how the atoms share the space.", "Our own script averages the atoms' charges, and gives any maximum of the density on a bond between two like atoms of a non-metal or metalloid to those atoms.", "The values leave out spin–orbit coupling.", "The remaining notes are on the crystal's structure and ground state.", "The gap in r²SCAN is typically 20 to 30% too narrow, by our tests."], "values": {"mean_charges_e": {"Ba": 1.59, "Lu": 2.19, "Bi": 2.6, "O": -1.33}, "mean_basin_volumes_Å3": {"Ba": 23.1, "Lu": 11.4, "Bi": 12.0, "O": 14.2}}, "structure": {"cell": {"a": 6.038, "c": 14.723}, "sites": [["Ba", "6c", 0, 0, 0.2502], ["Lu", "3a", 0, 0, 0], ["Bi", "3b", 0, 0, 0.5], ["O", "18f", 0.007, 0.4683, 0.2486]], "relaxed_in": "r²SCAN", "starting_structure": "a calculated one from the Materials Project"}, "ground_state": {"method": "r²SCAN", "program": "our DFT code", "energy_above_hull_meV_per_atom": 0, "magnetic_order": "none"}, "run_times": {"this_property": ["Our DFT code, r²SCAN single point with Bader charges (10 atoms, 6×6×6 k-mesh): 13 s on 4 vCPUs (AMD EPYC)."]}}